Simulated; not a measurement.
{"formula": "Sn3GeTe4", "space_group": "R3m", "property": "phonon-limited carrier mobility", "of": {"carriers": "electrons"}, "method": {"name": "An attempt at the iterated Boltzmann equation with all phonons and electron–phonon matrix elements in PBEsol at the structure given, dipoles and quadrupoles included, on bands that our own script fitted to HSE06's, with spin–orbit coupling in the bands but not in the permittivities", "program": "ABINIT 10.8.3, and our DFT code for HSE06's bands"}, "notes": ["The mobility is the ordered model's. Order can split the bands' edges, and scattering by disorder is left out, so the disordered alloy's may be several times lower.", "The remaining notes are on the crystal's structure and ground state.", "The ground state's two gaps alone don't show whether spin–orbit coupling has inverted the bands.", "With spin–orbit coupling a gap in r²SCAN+rVV10 is usually too narrow, unless the bands are inverted, so it needn't be nearer the real one than the gap without."], "caution": "Some of these results are doubtful; see the notes after them.", "structure": {"cell": {"a": 8.819, "c": 11.111}, "sites": [["Sn", "9b", 0.1669, 0.8331, 0], ["Ge", "3a", 0, 0, 0.6442], ["Te", "3a", 0, 0, 0.1822], ["Te", "9b", 0.1613, 0.8387, 0.518]], "relaxed_in": "r²SCAN+rVV10", "starting_structure": "an ordered model of a disordered alloy, made by putting other elements into a structure from the Materials Project or the Crystallography Open Database and relaxing it with the learned potential PET-OMat"}, "values": {"drift_mobility_300K_cm2_per_V_s": null}, "ground_state": {"method": "r²SCAN+rVV10", "program": "our DFT code", "energy_above_hull_meV_per_atom": 19, "magnetic_order": "none"}, "notes_on_the_results": {"notes": ["No value is given, since with spin–orbit coupling, PBEsol leaves only 0.03 eV between the valence and conduction states at the band edge, and may even have them in the wrong order, and since our fit of PBEsol's bands to HSE06's misses some of HSE06's levels near the edge by too much.", "The run's numbers follow all the same, and may be far off. Its mobility at 300 K came out at 1,900 cm²/(V s) as a mean over directions, with 1,800 in the basal plane and 1,900 along c.", "The electrons lie in one valley at the zone-boundary point k = (0, 0, 1.5) in the cell's reciprocal vectors.", "Averaged over the electrons at 300 K, their conductivity mass is 0.18 mₑ as a mean over directions and their density-of-states mass 0.19 mₑ. The mobility and that conductivity mass imply that they lose their momentum every 190 fs.", "With PBEsol's gap widened by 0.19 eV, and without spin–orbit coupling, the electronic permittivity is 38.3 and the static one 119.9 as a mean over directions. The difference between their inverses, 0.018, and the polar phonons' energy set how strongly those of long wavelength scatter. The highest phonon has 19 meV. At shorter wavelengths the scattering keeps more of PBEsol's own screening.", "With a third as many wavevectors for the carriers, the mobility is 10% higher, so a finer mesh would probably lower it further.", "The remaining notes are on the crystal's structure and ground state.", "In r²SCAN+rVV10, a gap as narrow as this crystal's is often half the real one, or less."], "on_the_method": {"known_error": "It leaves out defects, dopants, polarons and two-phonon scattering, and our tests, in which ten mobilities came out 0.7 to 3.2 times those measured, had no run that failed a check, as this one did."}}, "run_times": {"this_property": ["ABINIT, PBEsol search for band valleys with its ground state (8 atoms, bands with spin–orbit coupling): 33 min on 32 vCPUs (Intel Xeon).", "ABINIT, PBEsol DFPT electron–phonon coupling with its ground state and iterative Boltzmann mobilities (8 atoms, 3×3×3 q-mesh, k-meshes up to 48×48×48 near the band edge, bands with spin–orbit coupling): 2.5 h on 60 vCPUs (Intel Xeon)."]}}